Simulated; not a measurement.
{"formula": "SrAl8", "space_group": "I4/mmm", "property": "electric field gradients and quadrupole couplings", "method": {"name": "r²SCAN", "program": "dft", "known_error": "In our tests on 74 crystals, 83 quadrupole couplings of various elements lay typically 10% from the measured ones, and within 25% four times in five, though small ones can be far off."}, "notes": ["The gradients are for atoms at rest. Vzz is the tensor's principal value of largest size. A coupling is the size of eQVzz/h, for the isotope's tabulated quadrupole moment Q (Stone, IAEA, INDC(NDS)-0833, 2021). A site's number counts its element's sites in the structure's order."], "caution": "Some of these results are doubtful; see the notes after them.", "values": {"sites": {"Sr": {"Vzz_1e21_V_per_m2": -2.14, "asymmetry": 0.0, "isotope": "87Sr", "quadrupole_coupling_size_MHz": 15.8, "highest_NQR_line_MHz": 2.63}, "Al1": {"Vzz_1e21_V_per_m2": 1.19, "asymmetry": 0.35, "Vzz_axis": "at right angles to c", "isotope": "27Al", "quadrupole_coupling_size_MHz": 4.22, "highest_NQR_line_MHz": 1.24}, "Al2": {"Vzz_1e21_V_per_m2": 0.86, "asymmetry": 0.66, "Vzz_axis": "along c", "isotope": "27Al", "quadrupole_coupling_size_MHz": 3.05, "highest_NQR_line_MHz": 0.853}}}, "structure": {"cell": {"a": 8.97, "c": 4.282}, "sites": [["Sr", "2a", 0, 0, 0], ["Al", "8h", 0.3123, 0.3123, 0], ["Al", "8i", 0.351, 0, 0]], "relaxed_in": "r²SCAN", "starting_structure": "a calculated one from the Alexandria database"}, "ground_state": {"method": "r²SCAN", "program": "dft", "energy_above_hull_meV_per_atom": 202, "magnetic_order": "none"}, "notes_on_the_results": {"notes": ["By Löwdin's projections, Al1's p orbital along the axis of Vzz holds 0.61 electrons, and the two across it 0.68 each on average; Al2's p orbital along the axis of Vzz holds 0.64 electrons, and the two across it 0.69 each on average. These counts move charge from anions to cations, so they compare only between sites with like neighbours, and to about 0.03 electron. In our tests an imbalance of under 0.2 electron followed the gradient poorly.", "At Sr, a coarser mesh of k-points may change the gradient by up to a quarter, or by 0.04 × 10²¹ V/m² where it is small."]}, "run_times": {"this_property": ["r²SCAN single point with electric field gradients (9 atoms, 2,187 k-points): 6 s on 16 vCPUs (Intel Xeon).", "r²SCAN single point with electric field gradients (9 atoms, 1,029 k-points): 12 s on 4 vCPUs (Intel Xeon).", "r²SCAN single point (9 atoms, 648 k-points): 19 s on 4 vCPUs (Intel Xeon).", "Together these used 3.7 vCPU-minutes."]}}